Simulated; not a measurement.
{"formula": "C14H15N3OS2", "space_group": "P-1", "property": "relaxed structure and formation energy", "method": {"name": "r²SCAN+rVV10", "program": "dft", "known_error": "On molecular and organic crystals with hydrogen in our tests, none with a Hubbard U, it put 14 formation energies 0.1 eV per atom below their measured enthalpies, and made volumes 5% too small, on average. Its competing phases and elements may have used any of our builds. Put on one zero, their energies agreed within 0.13 meV per atom in nine of ten, but about one magnetic run in fifty ended in another state."}, "notes": ["The hull is built from a list of measured and predicted phases of these elements, in the same method. Most of those were relaxed by a learned potential and then loosely by DFT, which in a few left the potential's cell as it was.", "The formation energy leaves out zero-point energy, which matters with so much hydrogen.", "The cohesive energy is relative to free atoms, and not to free molecules.", "An organic compound can lie far above the hull and still keep, since its bonds change only over high barriers.", "The groups are judged by their atoms' distances, and leave out bonds to metals.", "A label such as C1 counts that element's sites, in the structure's order.", "The formation energy is relative to graphite, H₂ molecules, O₂ molecules, N₂ molecules and orthorhombic S₈.", "Our list of phases has no other structure of this formula, so none was compared.", "In a crystal of molecules, the gap in r²SCAN+rVV10 was typically 35 to 45% narrower than by G₀W₀ in our tests."], "values": {"formation_energy_eV_per_atom": -0.095, "energy_above_hull_meV_per_atom": 184, "cohesive_energy_eV_per_atom": 4.85, "band_gap_eV": 2.92, "gap_is_direct": true, "least_direct_gap_eV": 2.92, "density_g_per_cm3": 1.52, "volume_Å3_per_atom": 9.54, "magnetic_order": "none", "covalent_groups_of_non_metals_per_formula_unit": {"C14H15N3OS2": 1}, "dimensions_of_bonding": 0, "is_polar": false, "nearest_neighbours_Å": {"C–H": 1.08, "C–O": 1.23, "C–N": 1.29, "C–C": 1.38, "C–S": 1.67}, "neighbours": {"C1": "1 N at 1.33 Å and 2 S at 1.67 and 1.79 Å", "C2": "1 H at 1.08 Å and 2 N at 1.29 and 1.37 Å (N–C–N 125°)", "C3": "2 H at 1.09 Å (112° apart), 1 N at 1.45 Å and 1 S at 1.81 Å (N–C–S 113°)", "C4": "1 O at 1.23 Å, 1 N at 1.40 Å and 1 C at 1.45 Å", "C5, C6, C10 and C12": "1 H at 1.08 Å and 2 C at 1.38 to 1.40 Å (C–C–C 120 to 121°)", "C7 and C8": "2 H at 1.09 to 1.10 Å (108 to 109° apart), 1 N at 1.47 to 1.48 Å and 1 C at 1.52 Å (N–C–C 103°)", "C9 and C14": "2 H at 1.09 Å (108 to 109° apart) and 2 C at 1.52 to 1.53 Å (C–C–C 103 to 104°)", "C11": "3 C (1 at 1.40, 1 at 1.41 and 1 at 1.45 Å)", "C13": "1 N at 1.37 Å and 2 C at 1.40 and 1.41 Å", "H1, H2, H3, H4, H5, H6, H7, H8, H9, H10, H11, H12, H13, H14 and H15": "1 C at 1.08 to 1.10 Å", "O": "1 C at 1.23 Å", "N1 and N2": "3 C at 1.33 to 1.48 Å", "N3": "2 C at 1.29 and 1.37 Å (118° apart)", "S1": "2 C at 1.79 and 1.81 Å (103° apart)", "S2": "1 C at 1.67 Å"}, "lowest_mixture_of_other_formulas": [{"formula": "(NH4)2S", "space_group": "Fm-3m", "share_of_atoms": 0.432, "formation_energy_eV_per_atom": -0.377, "structure_is_from": "OQMD"}, {"formula": "C", "share_of_atoms": 0.393}, {"formula": "H2O", "space_group": "R-3", "share_of_atoms": 0.086, "formation_energy_eV_per_atom": -1.067, "structure_is_from": "the Materials Project"}, {"formula": "(NH4)2S5", "space_group": "P2_1/c", "share_of_atoms": 0.054, "formation_energy_eV_per_atom": -0.3, "structure_is_from": "the Materials Project"}, {"formula": "CH4", "space_group": "I-43m", "share_of_atoms": 0.036, "formation_energy_eV_per_atom": -0.258, "structure_is_from": "the Materials Project"}], "energy_above_that_mixture_meV_per_atom": 184}, "structure": {"cell": {"a": 4.478, "b": 12.277, "c": 13.276, "alpha": 66.5, "beta": 86.32, "gamma": 88.54}, "sites": [["C", "2i", 0.0406, 0.2871, 0.4105], ["C", "2i", 0.0535, 0.3551, 0.0963], ["C", "2i", 0.184, 0.7973, 0.7378], ["C", "2i", 0.1985, 0.1485, 0.1516], ["C", "2i", 0.1971, 0.7237, 0.1284], ["C", "2i", 0.209, 0.8457, 0.0619], ["C", "2i", 0.2684, 0.3652, 0.5317], ["C", "2i", 0.2631, 0.1508, 0.5838], ["C", "2i", 0.3293, 0.1775, 0.6828], ["C", "2i", 0.3787, 0.6445, 0.1033], ["C", "2i", 0.4098, 0.1918, 0.0567], ["C", "2i", 0.4032, 0.8874, 0.9696], ["C", "2i", 0.4209, 0.3145, 0.9896], ["C", "2i", 0.4575, 0.3032, 0.63], ["H", "2i", 0.0989, 0.584, 0.8859], ["H", "2i", 0.0684, 0.4061, 0.5535], ["H", "2i", 0.0428, 0.6904, 0.2005], ["H", "2i", 0.0674, 0.9071, 0.0834], ["H", "2i", 0.078, 0.0884, 0.6017], ["H", "2i", 0.1198, 0.1751, 0.7307], ["H", "2i", 0.3285, 0.7221, 0.7445], ["H", "2i", 0.3128, 0.8735, 0.7331], ["H", "2i", 0.3097, 0.7003, 0.3985], ["H", "2i", 0.3875, 0.433, 0.4612], ["H", "2i", 0.3699, 0.5501, 0.1542], ["H", "2i", 0.45, 0.3496, 0.6851], ["H", "2i", 0.4163, 0.981, 0.9167], ["H", "2i", 0.4599, 0.1161, 0.5527], ["H", "2i", 0.4827, 0.1125, 0.7356], ["O", "2i", 0.1624, 0.0442, 0.2155], ["N", "2i", 0.0286, 0.2378, 0.1676], ["N", "2i", 0.1821, 0.2682, 0.5011], ["N", "2i", 0.2381, 0.3952, 0.0113], ["S", "2i", -0.0071, 0.1524, 0.3917], ["S", "2i", 0.0781, 0.5798, 0.6741]], "relaxed_in": "r²SCAN+rVV10", "before_relaxation": {"source": "a measured one from the Crystallography Open Database", "space_group": "P-1", "cell": {"a": 4.669, "b": 12.481, "c": 13.415, "alpha": 66.19, "beta": 86.09, "gamma": 88.9}, "sites": [["C", "2i", 0.0456, 0.2866, 0.409], ["C", "2i", 0.0615, 0.3552, 0.0931], ["C", "2i", 0.1637, 0.7952, 0.7395], ["C", "2i", 0.2024, 0.1523, 0.1503], ["C", "2i", 0.2171, 0.7206, 0.1282], ["C", "2i", 0.2253, 0.8396, 0.061], ["C", "2i", 0.2566, 0.3624, 0.5303], ["C", "2i", 0.2707, 0.1527, 0.5774], ["C", "2i", 0.3392, 0.1772, 0.6751], ["C", "2i", 0.3932, 0.644, 0.1053], ["C", "2i", 0.4056, 0.1956, 0.0547], ["C", "2i", 0.4125, 0.8816, 0.9698], ["C", "2i", 0.4137, 0.3154, 0.9871], ["C", "2i", 0.4362, 0.3028, 0.6261], ["H", "2i", 0.0591, 0.5917, 0.8929], ["H", "2i", 0.0865, 0.3964, 0.5511], ["H", "2i", 0.0895, 0.6929, 0.1897], ["H", "2i", 0.104, 0.8908, 0.0779], ["H", "2i", 0.1181, 0.0948, 0.5966], ["H", "2i", 0.1704, 0.1663, 0.7247], ["H", "2i", 0.2855, 0.7292, 0.7458], ["H", "2i", 0.2856, 0.8575, 0.7389], ["H", "2i", 0.3615, 0.691, 0.3977], ["H", "2i", 0.3654, 0.4234, 0.4711], ["H", "2i", 0.3852, 0.5647, 0.1509], ["H", "2i", 0.4057, 0.3378, 0.6786], ["H", "2i", 0.4178, 0.961, 0.9247], ["H", "2i", 0.4388, 0.1252, 0.5484], ["H", "2i", 0.4901, 0.1263, 0.7144], ["O", "2i", 0.1713, 0.0504, 0.2142], ["N", "2i", 0.0395, 0.2397, 0.1656], ["N", "2i", 0.1791, 0.2674, 0.4984], ["N", "2i", 0.2355, 0.3955, 0.0074], ["S", "2i", 0.0057, 0.1553, 0.388], ["S", "2i", 0.0737, 0.5834, 0.6728]]}}, "measured": ["Measured at 292 K: a = 4.669 Å, b = 12.481 Å, c = 13.415 Å, α = 66.19°, β = 86.09° and γ = 88.90° (Acta Crystallographica E, 2007; COD 2212928). The relaxed volume is 6.4% smaller. In the measured cell, the relaxed fractional coordinates put every atom but H within 0.12 Å of its measured place, and every H within 0.30 Å. A measured place of H is often rough, above all where it was found with X-rays, which hardly see H and put it too near the atom that it is bonded to."], "notes_on_the_results": {"notes": ["DFT reaches this structure both by itself and after a learned potential has taken the relaxation's first steps. No distortion of lower symmetry was looked for, except any that an order of spins or orbitals brings, so the crystal may be unstable against one.", "Its volume ends 6% smaller than in the measured structure from which it began. The calculation leaves out thermal and zero-point expansion.", "The strongest bonds, judged by their lengths, form separate C₁₄H₁₅ON₃S₂ groups, and the shortest contact between those is H–H at 2.07 Å. Between atoms other than H it is C–N at 3.11 Å.", "No moments survive from a start with parallel spins.", "The band gap is direct, at the zone-boundary point k = (0, 0.5, 0). Here k is in the reciprocal axes of the conventional cell."]}, "run_times": {"relaxation_and_ground_state": ["The learned potential PET-MAD, first guess at the structure, which DFT may not use (70 atoms): 54 s on 4 vCPUs (AMD EPYC).", "r²SCAN+rVV10 single point, 2 runs (70 atoms, 16 k-points, spin-polarised): 10 to 12 s each on 16 vCPUs (AMD EPYC).", "r²SCAN+rVV10 relaxation, 4 runs (70 atoms): from 9 s (16 k-points, 2 steps) to 60 s (72 k-points, 2 steps) on 16 vCPUs, summing to 2.0 min.", "r²SCAN+rVV10 single point with band energies, 2 runs (70 atoms, 16 k-points): 11 s (bands at 24 k-points) and 59 s (bands at 95 k-points) on 16 vCPUs.", "Together these used 60 vCPU-minutes."]}}